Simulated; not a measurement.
{"series": "Ions by the loss of X from YEt2X, in the gas", "what_changes": "the ligand X", "about": "These values are gathered from the members' own records, and the series may have further members that aren't given here. A pair of members is compared in the methods that have both. The methods disagree on it if two put it in opposite orders, each by more than any stated margin, and it's otherwise too close to tell if one is within that margin. Signs are counted likewise. A percentage is null where the mean size is within the margin. Agreement between methods doesn't show that they're right.", "quantities": [{"quantity": "the threshold at 0 K of dissociative attachment, with the electron on what is lost, in eV", "methods_and_checks": ["A threshold is the least energy that an electron has to bring for the parts at rest, with no barrier or resonance calculated, and a negative one means that the step gives out energy. Single points in PySCF, in a triple-zeta basis with diffuse functions (quadruple zeta for CCSD(T)), on ωB97X-D3(BJ) structures, with a shared spin–orbit shift and, unless the value is vertical, zero-point energy. A member may never have been made. Each ion has the lowest form that any start reached. Other isomers weren't searched for, and may lie lower. Thresholds of attachment aren't checked against measurements."], "members": [{"member": "e⁻ + YHEt2 → YEt2 + H⁻ (X = H)", "note": "YHEt2 has 2 further Y–C contacts at a bonding distance (2.70 Å) and 2 further Y–H contacts at a bonding distance (2.35, 2.36 Å). YEt2 has 2 further Y–C contacts at a bonding distance (2.75 Å) and 2 further Y–H contacts at a bonding distance (2.38 Å).", "ωB97M-V": 2.47, "PBE0-D3(BJ)": 2.39, "r²SCAN-D4": 2.35, "B2GP-PLYP-D3(BJ)": 2.55, "CCSD(T)": 2.42}, {"member": "e⁻ + YEt2(NH2) → YEt2 + NH2⁻ (X = NH2, amido)", "note": "YEt2(NH2) has 2 further Y–C contacts at a bonding distance (2.71 Å) and 2 further Y–H contacts at a bonding distance (2.39 Å). YEt2 has 2 further Y–C contacts at a bonding distance (2.75 Å) and 2 further Y–H contacts at a bonding distance (2.38 Å).", "ωB97M-V": 3.69, "PBE0-D3(BJ)": 3.58, "r²SCAN-D4": 3.54, "B2GP-PLYP-D3(BJ)": 3.64, "CCSD(T)": 3.6}, {"member": "e⁻ + YEt2(OH) → YEt2 + OH⁻ (X = OH, hydroxo)", "note": "YEt2(OH) has 2 further Y–C contacts at a bonding distance (2.73 Å) and 2 further Y–H contacts at a bonding distance (2.36 Å). YEt2 has 2 further Y–C contacts at a bonding distance (2.75 Å) and 2 further Y–H contacts at a bonding distance (2.38 Å).", "ωB97M-V": 3.91, "PBE0-D3(BJ)": 3.76, "r²SCAN-D4": 3.77, "B2GP-PLYP-D3(BJ)": 3.83, "CCSD(T)": 3.84}], "agreement": {"margin": 0.05, "all methods": {"on_each_member's_sign": {"agree": 3, "disagree": 0}, "on_each_pair's_order": {"agree": 3, "disagree": 0}}, "PBE0-D3(BJ) against ωB97M-V": {"on_each_member's_sign": {"agree": 3, "disagree": 0}, "on_each_pair's_order": {"agree": 3, "disagree": 0}, "mean_difference": -0.113, "mean_absolute_difference_as_percent_of_the_mean_size": 3.4, "mean_absolute_difference_in_changes_between_members_as_percent_of_their_mean_size": 4.9}, "r²SCAN-D4 against ωB97M-V": {"on_each_member's_sign": {"agree": 3, "disagree": 0}, "on_each_pair's_order": {"agree": 3, "disagree": 0}, "mean_difference": -0.137, "mean_absolute_difference_as_percent_of_the_mean_size": 4.1, "mean_absolute_difference_in_changes_between_members_as_percent_of_their_mean_size": 2.1}, "B2GP-PLYP-D3(BJ) against ωB97M-V": {"on_each_member's_sign": {"agree": 3, "disagree": 0}, "on_each_pair's_order": {"agree": 3, "disagree": 0}, "mean_difference": -0.0167, "mean_absolute_difference_as_percent_of_the_mean_size": 2.1, "mean_absolute_difference_in_changes_between_members_as_percent_of_their_mean_size": 11.1}, "CCSD(T) against ωB97M-V": {"on_each_member's_sign": {"agree": 3, "disagree": 0}, "on_each_pair's_order": {"agree": 3, "disagree": 0}, "mean_difference": -0.07, "mean_absolute_difference_as_percent_of_the_mean_size": 2.1, "mean_absolute_difference_in_changes_between_members_as_percent_of_their_mean_size": 2.8}}}, {"quantity": "the threshold at 0 K of dissociative ionisation, in eV", "methods_and_checks": ["A threshold is the least energy that an electron has to bring for the parts at rest, with no barrier or resonance calculated, and a negative one means that the step gives out energy. Single points in PySCF, in a triple-zeta basis with diffuse functions (quadruple zeta for CCSD(T)), on ωB97X-D3(BJ) structures, with a shared spin–orbit shift and, unless the value is vertical, zero-point energy. A member may never have been made. Each ion has the lowest form that any start reached. Other isomers weren't searched for, and may lie lower. The check that follows covers only the members that are marked as within it. On 16 measured thresholds of dissociative ionisation (of halomethanes, three hydrides and three carbonyls), ωB97M-V is off by a mean of 0.25 eV (2.1%), which passes the limit of 3% that was set beforehand, as do its trends."], "members": [{"member": "e⁻ + YHEt2 → YEt2⁺ + H + 2 e⁻ (X = H)", "note": "YHEt2 has 2 further Y–C contacts at a bonding distance (2.70 Å) and 2 further Y–H contacts at a bonding distance (2.35, 2.36 Å).", "ωB97M-V": 8.29, "PBE0-D3(BJ)": 8.1, "r²SCAN-D4": 8.12, "B2GP-PLYP-D3(BJ)": 8.17, "CCSD(T)": 8.3}, {"member": "e⁻ + YEt2(NH2) → YEt2⁺ + NH2 + 2 e⁻ (X = NH2, amido)", "note": "YEt2(NH2) has 2 further Y–C contacts at a bonding distance (2.71 Å) and 2 further Y–H contacts at a bonding distance (2.39 Å).", "ωB97M-V": 9.42, "PBE0-D3(BJ)": 9.24, "r²SCAN-D4": 9.16, "B2GP-PLYP-D3(BJ)": 9.4, "CCSD(T)": 9.48}, {"member": "e⁻ + YEt2(OH) → YEt2⁺ + OH + 2 e⁻ (X = OH, hydroxo)", "note": "YEt2(OH) has 2 further Y–C contacts at a bonding distance (2.73 Å) and 2 further Y–H contacts at a bonding distance (2.36 Å).", "ωB97M-V": 10.68, "PBE0-D3(BJ)": 10.46, "r²SCAN-D4": 10.46, "B2GP-PLYP-D3(BJ)": 10.68, "CCSD(T)": 10.77}], "agreement": {"margin": 0.05, "all methods": {"on_each_member's_sign": {"agree": 3, "disagree": 0}, "on_each_pair's_order": {"agree": 3, "disagree": 0}}, "PBE0-D3(BJ) against ωB97M-V": {"on_each_member's_sign": {"agree": 3, "disagree": 0}, "on_each_pair's_order": {"agree": 3, "disagree": 0}, "mean_difference": -0.197, "mean_absolute_difference_as_percent_of_the_mean_size": 2.1, "mean_absolute_difference_in_changes_between_members_as_percent_of_their_mean_size": 1.7}, "r²SCAN-D4 against ωB97M-V": {"on_each_member's_sign": {"agree": 3, "disagree": 0}, "on_each_pair's_order": {"agree": 3, "disagree": 0}, "mean_difference": -0.217, "mean_absolute_difference_as_percent_of_the_mean_size": 2.3, "mean_absolute_difference_in_changes_between_members_as_percent_of_their_mean_size": 3.8}, "B2GP-PLYP-D3(BJ) against ωB97M-V": {"on_each_member's_sign": {"agree": 3, "disagree": 0}, "on_each_pair's_order": {"agree": 3, "disagree": 0}, "mean_difference": -0.0467, "mean_absolute_difference_as_percent_of_the_mean_size": 0.5, "mean_absolute_difference_in_changes_between_members_as_percent_of_their_mean_size": 5.0}, "CCSD(T) against ωB97M-V": {"on_each_member's_sign": {"agree": 3, "disagree": 0}, "on_each_pair's_order": {"agree": 3, "disagree": 0}, "mean_difference": 0.0533, "mean_absolute_difference_as_percent_of_the_mean_size": 0.6, "mean_absolute_difference_in_changes_between_members_as_percent_of_their_mean_size": 3.3}}}, {"quantity": "the threshold at 0 K of dissociative attachment, with the electron on what remains, in eV", "methods_and_checks": ["A threshold is the least energy that an electron has to bring for the parts at rest, with no barrier or resonance calculated, and a negative one means that the step gives out energy. Single points in PySCF, in a triple-zeta basis with diffuse functions (quadruple zeta for CCSD(T)), on ωB97X-D3(BJ) structures, with a shared spin–orbit shift and, unless the value is vertical, zero-point energy. A member may never have been made. Each ion has the lowest form that any start reached. Other isomers weren't searched for, and may lie lower. Thresholds of attachment aren't checked against measurements."], "members": [{"member": "e⁻ + YHEt2 → YEt2⁻ (rearranged) + H (X = H)", "note": "YHEt2 has 2 further Y–C contacts at a bonding distance (2.70 Å) and 2 further Y–H contacts at a bonding distance (2.35, 2.36 Å). YEt2⁻ has 2 stretched or broken Y–H bonds (3.64 Å). So this value isn't comparable with an intact ion's.", "ωB97M-V": 2.42, "PBE0-D3(BJ)": 2.27, "r²SCAN-D4": 2.44, "B2GP-PLYP-D3(BJ)": 2.22, "CCSD(T)": 2.12}, {"member": "e⁻ + YEt2(NH2) → YEt2⁻ (rearranged) + NH2 (X = NH2, amido)", "note": "YEt2(NH2) has 2 further Y–C contacts at a bonding distance (2.71 Å) and 2 further Y–H contacts at a bonding distance (2.39 Å). YEt2⁻ has 2 stretched or broken Y–H bonds (3.64 Å). So this value isn't comparable with an intact ion's.", "ωB97M-V": 3.55, "PBE0-D3(BJ)": 3.41, "r²SCAN-D4": 3.49, "B2GP-PLYP-D3(BJ)": 3.45, "CCSD(T)": 3.29}, {"member": "e⁻ + YEt2(OH) → YEt2⁻ (rearranged) + OH (X = OH, hydroxo)", "note": "YEt2(OH) has 2 further Y–C contacts at a bonding distance (2.73 Å) and 2 further Y–H contacts at a bonding distance (2.36 Å). YEt2⁻ has 2 stretched or broken Y–H bonds (3.64 Å). So this value isn't comparable with an intact ion's.", "ωB97M-V": 4.81, "PBE0-D3(BJ)": 4.64, "r²SCAN-D4": 4.79, "B2GP-PLYP-D3(BJ)": 4.73, "CCSD(T)": 4.59}], "agreement": {"margin": 0.05, "all methods": {"on_each_member's_sign": {"agree": 3, "disagree": 0}, "on_each_pair's_order": {"agree": 3, "disagree": 0}}, "PBE0-D3(BJ) against ωB97M-V": {"on_each_member's_sign": {"agree": 3, "disagree": 0}, "on_each_pair's_order": {"agree": 3, "disagree": 0}, "mean_difference": -0.153, "mean_absolute_difference_as_percent_of_the_mean_size": 4.3, "mean_absolute_difference_in_changes_between_members_as_percent_of_their_mean_size": 1.3}, "r²SCAN-D4 against ωB97M-V": {"on_each_member's_sign": {"agree": 3, "disagree": 0}, "on_each_pair's_order": {"agree": 3, "disagree": 0}, "mean_difference": -0.02, "mean_absolute_difference_as_percent_of_the_mean_size": 0.9, "mean_absolute_difference_in_changes_between_members_as_percent_of_their_mean_size": 3.3}, "B2GP-PLYP-D3(BJ) against ωB97M-V": {"on_each_member's_sign": {"agree": 3, "disagree": 0}, "on_each_pair's_order": {"agree": 3, "disagree": 0}, "mean_difference": -0.127, "mean_absolute_difference_as_percent_of_the_mean_size": 3.5, "mean_absolute_difference_in_changes_between_members_as_percent_of_their_mean_size": 5.0}, "CCSD(T) against ωB97M-V": {"on_each_member's_sign": {"agree": 3, "disagree": 0}, "on_each_pair's_order": {"agree": 3, "disagree": 0}, "mean_difference": -0.26, "mean_absolute_difference_as_percent_of_the_mean_size": 7.2, "mean_absolute_difference_in_changes_between_members_as_percent_of_their_mean_size": 3.3}}}]}